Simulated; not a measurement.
{"formula": "Sn", "space_group": "Fd-3m", "property": "a calculation that gave no result", "of": {"calculation": "the Boltzmann equation for a metal", "settings": {"spin-orbit": false, "functional": "r2SCAN"}}, "method": {"name": "An attempt at harmonic phonons and their coupling to the electrons by linear response in r²SCAN, without spin–orbit coupling, and then at the Boltzmann equation", "program": "dft"}, "caution": "The crystal's structure or ground state is in some doubt; see the notes after the results.", "structure": {"origin_choice": 2, "cell": {"a": 6.566}, "sites": [["Sn", "8a", 0.125, 0.125, 0.125]], "relaxed_in": "r²SCAN", "starting_structure": "a measured one from the Crystallography Open Database"}, "ground_state": {"method": "r²SCAN", "program": "dft", "energy_above_hull_meV_per_atom": 0, "magnetic_order": "none"}, "notes_on_the_results": {"notes": ["No value is given. The calculation couldn't be completed.", "The remaining notes are on the crystal's structure and ground state.", "The ground state's bands, in r²SCAN, touch or overlap only slightly, and that functional can close a real gap."]}, "run_times": {"this_calculation": ["r²SCAN single point (2 atoms, 5×5×5 k-mesh): 1 s on 4 vCPUs (AMD EPYC).", "r²SCAN relaxation, 2 runs (2 atoms, 2 steps): 5 s (11×11×11 k-mesh) and 13 s (14×14×14 k-mesh) on 4 vCPUs.", "r²SCAN DFPT electron–phonon coupling with its ground state, Boltzmann resistivity and Eliashberg equations, stopped by an error, 2 runs (2 atoms): 2.2 min (9×9×9 k-mesh, 3×3×3 q-mesh) and 6.5 min (12×12×12 k-mesh, 4×4×4 q-mesh) on 16 vCPUs (AMD EPYC).", "Together these used 2.3 vCPU-hours."]}}